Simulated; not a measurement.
{"title": "CHF₃ breaking the Si–O back bond of (*O)₂SiF₂, on α-quartz SiO₂(0001) with 9.7 F per nm²", "sort": "cleavage of a back bond", "process": "chemical etching, by neutral molecules or atoms in a vacuum, with no ions, light or solvent", "equation": "(*O)₂SiF₂ + CHF₃(g) → (*O)SiF₃ + *OCHF₂", "notation": "A star marks an atom that is bound to the rest of the solid, a dot a dangling bond, and (g) one molecule or atom in the gas.", "surface": "α-quartz SiO₂(0001) with 9.7 F per nm².", "molecules": ["CHF₃, trifluoromethane"], "series": [{"series": "A molecule breaks one of a surface atom's bonds (the proton's relay: none; the surface: α-quartz SiO₂(0001) with 9.7 F per nm²; the site: 1; the bond: to *O (a back bond); the atom's end groups: F₂; the atom's bonds to the solid: 2)", "what_changes": "the etchant", "here": "CHF₃"}, {"series": "A molecule breaks one of a surface atom's bonds (the etchant: CHF₃; the proton's relay: none; the atom's end groups: F₂; the atom's bonds to the solid: 2; the kind of bond: one to the solid)", "what_changes": "the surface and its site", "here": "α-quartz SiO₂(0001) with 9.7 F per nm²; site 1; (*O)₂SiF₂; bond to *O (a back bond)"}, {"series": "A molecule breaks one of a surface atom's bonds (the etchant: CHF₃; the proton's relay: none; the surface: α-quartz SiO₂(0001) with 9.7 F per nm²; the site: 1; the atom's end groups at first: F₂; the kind of bond: one to the solid; the earlier steps' gas: HF)", "what_changes": "the number of earlier steps on that atom", "here": "0, (*O)₂SiF₂, bond to *O (a back bond)"}], "method": {"slab": "The slab was cut from the bulk crystal, with five planes of Si. Its lowest layers are held at the bulk's places, and their cut bonds are capped with OH. Its top was annealed with the learned potential PET-MAD-S 1.6, and r²SCAN+rVV10 then chose among several forms. For this record DFT relaxed all but the 56 held atoms of the slab's 133 (Si₃₅H₁₄O₇₀F₁₄), in a periodic cell of 12.88 by 12.88 Å at 120° (1.44 nm²) that is 25 Å high. The cell's sides and the held atoms' places were set beforehand, with our DFT code, another plane-wave PAW code.", "dft": "Plane-wave PAW DFT in VASP 6.6.1, with a cutoff of 500 eV, the Γ point alone, Gaussian smearing of 0.01 eV and a dipole correction. Each gas is one molecule in a box, at the same cutoff. The PAW datasets are VASP's C_GW_new, F_GW_new, H_GW, O_GW_new and Si, whose projectors are applied in real space on slabs. Structures were converged on r²SCAN+rVV10's own forces, to 0.03 eV/Å unless a doubt says otherwise, by our optimiser, in which a learned potential only chooses the next point. Each energy is then a single point from a fresh start, with its total moment held at a whole number. Where a closed shell on a slab had orbitals that polarise easily, or a narrow gap, a start with opposed moments was tried too, and a triplet if that won, if the gap was narrow or, in r²SCAN+rVV10, if one atom had filled and empty levels close together. A molecule with a small gap was tried at other total moments. Other methods began from r²SCAN+rVV10's moments, and on a slab kept an open shell's total. The lowest state is given, and that search can miss a lower one. The values in HSE06-D3(BJ), rev-vdW-DF2 and RPBE are such single points on r²SCAN+rVV10's structures, and not those methods' own minima or saddles. RPBE has no dispersion term, so can put a state that dispersion binds, as it does a large adsorbed molecule, far too high. Short launches in RPBE start each run, seed its spins, and print the charges of r²SCAN+rVV10's orbitals, which they then hold still. Their energies and forces, of which VASP can warn, aren't used. HSE06's exact exchange is on VASP's coarser grid (PRECFOCK = Fast), which by an estimate puts about 1% of such cases off by 0.02 to 0.05 eV, or over 10% of a small value.", "search": "Paths were searched with the potential PET-MAD (PET-MAD-S 1.6, learned from r²SCAN without spin), with D3(BJ) added. From 2 choices of reacting atoms it relaxed 102 poses with the bonds half made, tried to climb from 8 of them to saddles, and drove the bonds from 10 other starts, and found 10 paths, repeats included. 5 of the lowest paths were then tried in DFT. The record gives one that runs downhill from the gas if there is one, and otherwise the lowest, preferring those without side reactions. Each saddle has a negative curvature in DFT, and was followed down on both sides. A lower path, or another reaction altogether, may exist. Any barrier between the gas and the path's start wasn't searched for in DFT. Beside those counts, a second search from 29 new starts, with another learned potential, offered DFT two further paths. The path that is given came from it. The lowest product was also sought by a second search, from new starts.", "clusters": "A value “on a cluster” is the slab's in HSE06-D3(BJ), plus the named method's less HSE06-D3(BJ)'s on CH5F5O2Si2, which is cut from each structure around the reacting atoms, with H on its 4 cut bonds. A gas is its own cluster. Those runs are PySCF's, all-electron and scalar-relativistic (X2C), with density fitting and no counterpoise correction. The functionals are in x2c-TZVPPall with added diffuse functions, and the VV10 and rVV10 terms are evaluated on densities that were converged without them. CCSD(T) is on restricted Hartree–Fock orbitals in x2c-TZVPPall, with a frozen core, and without the empty natural orbitals that MP2 and HSE06 hardly fill. MP2 adds those orbitals and the step to x2c-QZVPPall with diffuse functions, without extrapolating. Whatever the cluster leaves out, such as most of a molecule's binding by dispersion, stays the hybrid's. As a test of the cut, the change from r²SCAN+rVV10 to HSE06-D3(BJ) in the barrier differs by 0.06 eV between cluster and slab, or 2% of that value. In six steps of deposition, ωB97M-V's values on a cluster lay a mean 0.07 eV (6%) from its values on the whole slab in our DFT code, mostly binding more, and 0.19 eV (25%) for one adsorption.", "zero_point_terms": "They are harmonic, from the vibrations of 11 atoms at and around the reacting bonds, with all the others held. DFT's are from central differences of 0.03 Å, which soften the turning of an X–H, so that a free H₂'s or HF's reads up to about 200i cm⁻¹. "}, "known_errors": ["Where 17 saddles from the same search were set against experiments, mostly for small molecules on silicon and metals, r²SCAN+rVV10's energy from the gas was off by 0.38 eV on average (70% of their mean size), and too low in 16. Against seven measured activation energies of eliminations from silanes, halodisilanes and germanes in the gas, r²SCAN+rVV10 with zero-point terms was off by 0.18 eV on average (8%), and missed our mark on the changes between like reactions (0.28 eV off, or about 100% of their mean size). On those molecules ωB97M-V (7%) and CCSD(T) (5%) met our marks. The highest step of one atom's removal didn't predict the measured activation energies of eight whole etches of Si and SiO₂, and missed our mark. Three of those, all by halogens or their atoms, had a stage for which no path to a stable product was found, and the other five were off by 0.8 eV on average (about 80%). These checks, and any counts of repeated searches, are from calculations in our DFT code, another code. The quickest 26 of 28 steps that were searched afresh in both codes had the same sort of outcome, though in one a search found only a part of the path. Their r²SCAN+rVV10 barriers and other energies differed by a mean 0.018 eV (under 2%), and by at most 0.05 eV but for two reaction energies (0.13 and 0.28 eV), whose searches probably found different products. The other 2 weren't compared.", "In a random 44 steps with a whole barrier, a harder search from another seed moved that by a mean 0.04 eV (3%), and lowered no highest saddle by over 0.05 eV, but in two it found only a barrier 0.3 or 0.5 eV (5 or 48%) higher. Of eight with a partial or stray path, it lowered one by 1.05 eV (75% of those barriers' mean). Of 11 with no barrier, it gave a saddle in one. ", "Energies are electronic ones, extrapolated to no smearing, with no zero-point, thermal or entropy terms and no spin–orbit coupling. They hold for this slab and coverage, and the slab's size wasn't varied for this case."], "reacting_bonds": {"mechanism_searched": "The reacting Si atom gains F, and the O atom from which it parts gains CHF₂.", "site_and_mechanism": "directly", "bonds_to_form": ["Si85–F136", "O78–C134"], "bonds_to_break": ["F136–C134", "Si85–O78"]}, "outcome": "One saddle was found on the path.", "values": [{"quantity": "barrier", "definition": "The energy of the saddle less that of the path's start.", "eV": {"r²SCAN+rVV10": 2.88, "CCSD(T) on a cluster": 3.3, "HSE06-D3(BJ)": 3.25, "rev-vdW-DF2": 2.89, "RPBE": 3.58, "ωB97M-V on a cluster": 3.16}, "agreement": "The slab's 3 methods with dispersion span 0.37 eV, or 13% of r²SCAN+rVV10's value.", "zero_point_term_to_add_eV": {"r²SCAN+rVV10": -0.03}}, {"quantity": "saddle's energy from the gas", "definition": "The energy of the saddle less that of the reactants apart. It's negative where the saddle lies below the gas's level.", "eV": {"r²SCAN+rVV10": 2.65, "CCSD(T) on a cluster": 3.15, "HSE06-D3(BJ)": 3.11, "rev-vdW-DF2": 2.72, "RPBE": 3.69, "ωB97M-V on a cluster": 3.0}, "agreement": "The slab's 3 methods with dispersion agree on the sign, and span 0.46 eV, or 17% of r²SCAN+rVV10's value. RPBE, without dispersion, has the same sign as r²SCAN+rVV10.", "zero_point_term_to_add_eV": {"r²SCAN+rVV10": 0.0}}, {"quantity": "reverse barrier", "definition": "The energy of the saddle less that of the path's end.", "eV": {"r²SCAN+rVV10": 1.59, "CCSD(T) on a cluster": 1.82, "HSE06-D3(BJ)": 1.71, "rev-vdW-DF2": 1.4, "RPBE": 1.29, "ωB97M-V on a cluster": 1.68}, "agreement": "The slab's 3 methods with dispersion span 0.31 eV, or 19% of r²SCAN+rVV10's value.", "zero_point_term_to_add_eV": {"r²SCAN+rVV10": -0.07}}, {"quantity": "largest rise", "definition": "Each method's own largest rise from one state to a later one, between the reactants and the products, among the states that it calculated. In r²SCAN+rVV10 it's from the path's start to the saddle.", "eV": {"r²SCAN+rVV10": 2.88, "CCSD(T) on a cluster": 3.3, "HSE06-D3(BJ)": 3.25, "rev-vdW-DF2": 2.89, "RPBE": 3.69, "ωB97M-V on a cluster": 3.16}, "agreement": "The slab's 3 methods with dispersion span 0.37 eV, or 13% of r²SCAN+rVV10's value.", "zero_point_term_to_add_eV": {"r²SCAN+rVV10": -0.03}}, {"quantity": "adsorption energy", "definition": "The energy of the path's start less that of the reactants apart. It's negative where the gas binds, before it reacts. Only places near the reacting sites were searched.", "eV": {"r²SCAN+rVV10": -0.24, "CCSD(T) on a cluster": -0.16, "HSE06-D3(BJ)": -0.14, "rev-vdW-DF2": -0.17, "RPBE": 0.12, "ωB97M-V on a cluster": -0.16}, "agreement": "The slab's 3 methods with dispersion agree on the sign, and span 0.10 eV, or 42% of r²SCAN+rVV10's value. RPBE, without dispersion, has the opposite sign to r²SCAN+rVV10.", "zero_point_term_to_add_eV": {"r²SCAN+rVV10": 0.02}}, {"quantity": "reaction energy", "definition": "The energy of the path's end less that of the reactants apart. It's negative where the step releases energy. The product is the minimum in which this path ends, and may not be the lowest.", "eV": {"r²SCAN+rVV10": 1.05, "CCSD(T) on a cluster": 1.33, "HSE06-D3(BJ)": 1.4, "rev-vdW-DF2": 1.32, "RPBE": 2.4, "ωB97M-V on a cluster": 1.31}, "agreement": "The slab's 3 methods with dispersion agree on the sign, and span 0.35 eV, or 33% of r²SCAN+rVV10's value. RPBE, without dispersion, has the same sign as r²SCAN+rVV10.", "zero_point_term_to_add_eV": {"r²SCAN+rVV10": 0.06}}, {"quantity": "reaction energy to the lowest product found", "definition": "The same equation's energy, to the lowest product of a separate search over sites and conformers, which a learned potential proposed and DFT relaxed. No path to that product was calculated. This case's series take this value. Its route or site: directly. In it O77 is bonded to C134 and Si70; Si85 is bonded to F133, F120, F136 and O78; C134 is bonded to H135, F138, O77 and F137; F136 is bonded to Si85.", "eV": {"r²SCAN+rVV10": 0.61, "HSE06-D3(BJ)": 0.92, "rev-vdW-DF2": 0.87, "RPBE": 1.78}, "agreement": "The slab's 3 methods with dispersion agree on the sign, and span 0.31 eV, or 51% of r²SCAN+rVV10's value. RPBE, without dispersion, has the same sign as r²SCAN+rVV10."}], "rate_constants": {"about": "log₁₀ of rates in s⁻¹ over one saddle at one site, by harmonic transition-state theory. Each takes its method's energies, and r²SCAN+rVV10's quantum vibrations of the atoms that the zero-point terms cover, with those under 50 cm⁻¹ raised to that. The spread is that of the methods with dispersion. It isn't the whole error, since tunnelling, other paths, anharmonic motion and the other atoms' entropy are left out. None is given where a barrier is too low for the theory, or from a molecule that the method binds by under 3kT. They haven't been checked against measurements, and aren't rates of growth or etching.", "tables": [{"of": "From the gas over the saddle. It's for a free site and an ideal gas at 1 Torr, and holds while adsorbed molecules mostly desorb again. None is given where they would mostly fill the site.", "rates": [{"celsius": 25, "log10_per_second": {"r²SCAN+rVV10": -44.6, "CCSD(T) on a cluster": -53.1, "HSE06-D3(BJ)": -52.5, "rev-vdW-DF2": -45.9, "RPBE": -62.3, "ωB97M-V on a cluster": -50.5}, "spread_in_decades": 8.5}, {"celsius": 250, "log10_per_second": {"r²SCAN+rVV10": -25.1, "CCSD(T) on a cluster": -29.9, "HSE06-D3(BJ)": -29.6, "rev-vdW-DF2": -25.9, "RPBE": -35.2, "ωB97M-V on a cluster": -28.5}, "spread_in_decades": 4.8}, {"celsius": 600, "log10_per_second": {"r²SCAN+rVV10": -14.6, "CCSD(T) on a cluster": -17.4, "HSE06-D3(BJ)": -17.2, "rev-vdW-DF2": -15.0, "RPBE": -20.6, "ωB97M-V on a cluster": -16.6}, "spread_in_decades": 2.8}]}, {"of": "From the path's start over the saddle. The molecule can desorb instead, so this doesn't rank gases by how readily they react.", "rates": [{"celsius": 25, "log10_per_second": {"r²SCAN+rVV10": -37.4, "CCSD(T) on a cluster": -44.5, "HSE06-D3(BJ)": -43.7, "rev-vdW-DF2": -37.5, "RPBE": null, "ωB97M-V on a cluster": -42.0}, "spread_in_decades": 7.1}, {"celsius": 250, "log10_per_second": {"r²SCAN+rVV10": -16.7, "CCSD(T) on a cluster": null, "HSE06-D3(BJ)": null, "rev-vdW-DF2": -16.8, "RPBE": null, "ωB97M-V on a cluster": -19.4}}]}, {"of": "Backwards from the path's end over the saddle.", "rates": [{"celsius": 25, "log10_per_second": {"r²SCAN+rVV10": -13.2, "CCSD(T) on a cluster": -17.0, "HSE06-D3(BJ)": -15.1, "rev-vdW-DF2": -9.9, "RPBE": -8.0, "ωB97M-V on a cluster": -14.7}, "spread_in_decades": 7.1}, {"celsius": 250, "log10_per_second": {"r²SCAN+rVV10": -1.9, "CCSD(T) on a cluster": -4.0, "HSE06-D3(BJ)": -3.0, "rev-vdW-DF2": 0.0, "RPBE": 1.1, "ωB97M-V on a cluster": -2.7}, "spread_in_decades": 4.0}, {"celsius": 600, "log10_per_second": {"r²SCAN+rVV10": 4.2, "CCSD(T) on a cluster": 2.9, "HSE06-D3(BJ)": 3.5, "rev-vdW-DF2": 5.3, "RPBE": 5.9, "ωB97M-V on a cluster": 3.7}, "spread_in_decades": 2.4}]}]}, "states": {"about": "All of these are r²SCAN+rVV10's, unless a key names another method. An atom's number is its place in the cell, and a bonded neighbour is any atom within about 1.3 times the sum of the covalent radii, which at a saddle can be a mere contact. Energies count from the surface before the step, with any arriving gas far away. An imaginary wavenumber is from DFT's curvature along a direction that the optimiser's model gave, so its size is roughly a lower limit. Stiff vibrations are the harmonic ones above 1300 cm⁻¹, of the atoms around the reacting bonds alone. A slab's gap and edges are those of the whole thin slab at its k-points, surface states and underside included, so they aren't the material's own. Where a molecule has no bound empty level, its LUMO is a state of its box. The dipole is the whole cell's, and is positive where its positive end is on top. Bader's charges are from VASP's smooth valence density, in basins that critic2 found, and in tests lay up to 0.23 e from those of our DFT code (about 6% of Si's, and 10% of H's). ", "in_order": [{"state": "the surface before the step", "is": "a minimum", "lengths_Å": {"Si85–O78": 1.6}, "bonded_neighbours_Å": {"O78": "Si85 1.60, Si66 1.61", "Si85": "F120 1.56, F133 1.57, O78 1.60, O77 1.61"}, "bader_charges_e": {"O78": -1.62, "Si85": 3.27}, "gap_eV": {"r²SCAN+rVV10": 6.57, "HSE06-D3(BJ)": 7.75}, "band_edges_from_the_vacuum_eV": {"r²SCAN+rVV10": {"highest_filled": -9.36, "lowest_empty": -2.79}, "HSE06-D3(BJ)": {"highest_filled": -10.33, "lowest_empty": -2.58}}, "dipole_e_Å": -0.83, "angles_deg": {"Si85–O78–Si66": 142}}, {"state": "the arriving gas", "is": "a molecule of CHF₃", "lengths_Å": {"F136–C134": 1.34}, "stiff_vibrations_per_cm": [1368, 1372, 3106], "bonded_neighbours_Å": {"C134": "H135 1.09, F136 1.34, F138 1.34, F137 1.34", "F136": "C134 1.34"}, "bader_charges_e": {"C134": 1.88, "F136": -0.67}, "homo_lumo_gap_eV": {"r²SCAN+rVV10": 9.81, "HSE06-D3(BJ)": 10.62}}, {"state": "the path's start", "is": "a minimum", "energy_eV": -0.24, "lengths_Å": {"Si85–F136": 3.24, "O78–C134": 3.86, "F136–C134": 1.35, "Si85–O78": 1.6}, "stiff_vibrations_per_cm": [1364, 1367, 3122], "bonded_neighbours_Å": {"O78": "Si85 1.60, Si66 1.61", "Si85": "F120 1.57, F133 1.57, O78 1.60, O77 1.61", "C134": "H135 1.09, F138 1.34, F137 1.34, F136 1.35", "F136": "C134 1.35"}, "bader_charges_e": {"O78": -1.62, "Si85": 3.28, "C134": 1.85, "F136": -0.67, "sum over the atoms from the gas": 0.0}, "gap_eV": {"r²SCAN+rVV10": 6.58, "HSE06-D3(BJ)": 7.75}, "dipole_e_Å": -0.96}, {"state": "the saddle", "is": "a saddle", "energy_eV": 2.65, "lengths_Å": {"Si85–F136": 1.66, "O78–C134": 2.27, "F136–C134": 2.48, "Si85–O78": 1.74}, "angles_deg": {"C134–F136–Si85": 94, "O78–Si85–F136": 86, "F136–C134–O78": 59, "Si85–O78–C134": 99}, "stiff_vibrations_per_cm": [1332, 1532, 3261], "bonded_neighbours_Å": {"O78": "Si66 1.64, Si85 1.74", "Si85": "F120 1.61, F133 1.62, F136 1.66, O77 1.72, O78 1.74", "C134": "H135 1.08, F138 1.25, F137 1.25", "F136": "Si85 1.66"}, "bader_charges_e": {"O78": -1.52, "Si85": 3.29, "C134": 1.67, "F136": -0.84, "sum over the atoms from the gas": -0.07}, "gap_eV": {"r²SCAN+rVV10": 2.95, "HSE06-D3(BJ)": 4.31}, "dipole_e_Å": -0.32}, {"state": "the path's end", "is": "a minimum", "energy_eV": 1.05, "lengths_Å": {"Si85–F136": 1.56, "O78–C134": 1.37, "F136–C134": 2.74, "Si85–O78": 3.14}, "stiff_vibrations_per_cm": [1383, 1415, 3155], "bonded_neighbours_Å": {"O78": "C134 1.37, Si66 1.63", "Si85": "F120 1.56, F136 1.56, F133 1.58, O77 1.63", "C134": "H135 1.09, F138 1.34, F137 1.37, O78 1.37", "F136": "Si85 1.56"}, "bader_charges_e": {"O78": -1.4, "Si85": 3.28, "C134": 1.77, "F136": -0.83, "sum over the atoms from the gas": -0.24}, "gap_eV": {"r²SCAN+rVV10": 6.57, "HSE06-D3(BJ)": 7.74}, "dipole_e_Å": -0.87}]}, "structures": {"about": "Positions in Å of the reacting groups and the atoms that hold them, with the vacuum along +z. The minima and saddles are r²SCAN+rVV10's. The slab is periodic in its plane, so two bonded atoms may be printed a cell apart.", "the path's start": "Si66 -2.33 12.11 12.48; O77 -5.03 10.06 13.08; O78 -2.71 11.09 13.67; Si85 -3.92 10.22 14.24; F120 -4.58 10.89 15.49; F133 -3.37 8.81 14.68; C134 -2.56 12.15 17.37; H135 -3.18 12.87 16.84; F136 -1.90 11.37 16.49; F137 -3.31 11.36 18.15; F138 -1.66 12.76 18.14", "the saddle": "Si66 -2.38 12.02 12.64; O77 -4.85 10.10 12.98; O78 -2.86 11.17 13.96; Si85 -3.95 9.89 14.43; F120 -5.16 10.42 15.35; F133 -3.76 8.31 14.12; C134 -2.52 12.11 16.00; H135 -2.50 12.97 15.34; F136 -2.97 9.68 15.75; F137 -3.54 11.93 16.71; F138 -1.47 11.55 16.38", "the path's end": "Si66 -2.25 12.24 12.51; O77 -4.93 9.68 13.42; O78 -2.56 11.34 13.84; Si85 -4.33 8.90 14.71; F120 -5.20 9.08 15.99; F133 -4.38 7.36 14.35; C134 -2.79 11.81 15.10; H135 -2.82 12.89 15.19; F136 -2.80 9.07 15.00; F137 -3.99 11.32 15.52; F138 -1.85 11.33 15.94"}, "notes_on_the_results": {"doubts": ["Its highest filled level lies at its back."]}, "run_times": ["search for the lowest product with the learned potential PET-MAD and D3(BJ) (138 atoms): 534 s on 16 vCPUs (AMD EPYC).", "search for the step's paths with the learned potential PET-MAD and D3(BJ) (138 atoms): 2,608 s on 16 vCPUs (Intel Xeon).", "starts for a second search with the learned potential PET-MAD and D3(BJ) (138 atoms): 582 s on 8 vCPUs (AMD EPYC).", "searches for saddles and their ends with a learned potential, and not DFT (138 atoms): 154 s on one shared H100.", "single points on a second search's paths with the learned potential PET-MAD and D3(BJ) (138 atoms): 57 s on 4 vCPUs (AMD EPYC).", "first guesses at the step's saddles with the learned potential PET-MAD and D3(BJ) (138 atoms): 526 s on 16 vCPUs (AMD EPYC).", "relaxations with a learned potential, and not DFT (138 atoms): 45 s on one shared H100.", "checks of the proposed structures with the learned potential PET-MAD and D3(BJ) (138 atoms): 28 s on 8 vCPUs (AMD EPYC).", "single points of a molecule or a capped cluster in HSE06-D3(BJ), ωB97M-V, r²SCAN+rVV10, in a triple-zeta basis, in PySCF, 5 runs (5 to 15 atoms): 31 to 145 s each on 8 vCPUs (AMD EPYC, Intel Xeon).", "CCSD(T) of a molecule or a capped cluster in a triple-zeta basis, with MP2 in a quadruple-zeta one, in PySCF, 2 runs (5 to 10 atoms): 25 to 114 s each on 8 vCPUs (AMD EPYC, Intel Xeon).", "CCSD(T) of a molecule or a capped cluster in a triple-zeta basis, with MP2 in a quadruple-zeta one, in PySCF, 3 runs (15 atoms): 1,071 to 1,402 s each on 16 vCPUs (AMD EPYC)."]}